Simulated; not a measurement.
{"formula": "C18H12N2O4", "space_group": "C2/c", "property": "Bader charges", "method": {"name": "r²SCAN+rVV10, with Bader's analysis of the density", "program": "our DFT code", "known_error": "In our tests on over 100 crystals, our DFT code's and VASP's mean charges of an element differed by 0.01 e in the median, and by about 0.3 e at most, in perchlorates, where our DFT code's match a calculation with all the electrons."}, "notes": ["Sites are numbered by element in the order of the structure's list, and are given only where an element's atoms differ by 0.05 e or more.", "A Bader charge is not an oxidation state: in a salt it's usually smaller, and in an alloy it also counts how the atoms share the space.", "Our own script averages the atoms' charges, and gives any maximum of the density on a bond between two like atoms of a non-metal or metalloid to those atoms.", "The remaining notes are on the crystal's structure and ground state.", "In a crystal of molecules, the gap in r²SCAN+rVV10 was typically 35 to 45% narrower than by G₀W₀ in our tests."], "values": {"mean_charges_e": {"C": 0.01, "H": 0.08, "O": -0.5, "N": 0.36}, "charges_of_unlike_sites_e": {"C1": -0.05, "C2": 0.01, "C3": -0.01, "C4": -0.03, "C5": 0.01, "C6": -0.02, "C7": 0.21, "C8": 0.0, "C9": 0.0, "H1": 0.09, "H2": 0.06, "H3": 0.07, "H4": 0.09, "H5": 0.1, "H6": 0.11}, "mean_basin_volumes_Å3": {"C": 10.7, "H": 6.5, "O": 16.4, "N": 7.1}}, "structure": {"cell": {"a": 12.769, "b": 9.746, "c": 11.744, "beta": 99.69}, "sites": [["C", "8f", 0.0437, 0.2703, 0.2942], ["C", "8f", 0.0453, 0.4815, 0.7933], ["C", "8f", 0.0884, 0.3174, 0.956], ["C", "8f", 0.0879, 0.394, 0.3376], ["C", "8f", 0.0927, 0.3504, 0.8413], ["C", "8f", 0.1213, 0.19, 0.0021], ["C", "8f", 0.1347, 0.2495, 0.7764], ["C", "8f", 0.1604, 0.0917, 0.9347], ["C", "8f", 0.1675, 0.1218, 0.821], ["H", "8f", 0.0558, 0.3921, 0.0088], ["H", "8f", 0.0776, 0.1745, 0.3304], ["H", "8f", 0.1156, 0.1679, 0.0913], ["H", "8f", 0.1561, 0.3939, 0.4064], ["H", "8f", 0.1869, -0.0069, 0.9705], ["H", "8f", 0.2012, 0.0494, 0.7675], ["O", "8f", 0.1491, 0.1775, 0.5924], ["O", "8f", 0.1636, 0.3948, 0.6293], ["N", "8f", 0.1495, 0.2759, 0.6576]], "relaxed_in": "r²SCAN+rVV10", "starting_structure": "a measured one from the Crystallography Open Database"}, "ground_state": {"method": "r²SCAN+rVV10", "program": "our DFT code", "energy_above_hull_meV_per_atom": 405, "magnetic_order": "none"}, "notes_on_the_results": {"notes": ["The basins leave out 3% of the cell, where the density is under 0.001 electrons per bohr³."]}, "run_times": {"this_property": ["Our DFT code, r²SCAN+rVV10 single point with Bader charges (72 atoms, 60 k-points): 56 s on 16 vCPUs (Intel Xeon)."]}}